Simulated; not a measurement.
{"formula": "Ba4YRe2O12", "space_group": "R-3m", "property": "electric field gradients and quadrupole couplings", "method": {"name": "r²SCAN", "program": "dft", "known_error": "In our tests on 74 crystals, none a known magnet or with a U, 83 quadrupole couplings lay typically 10% from the measured ones, but small ones can be far off, and in four salts with nearly degenerate d orbitals Fe's Mössbauer splittings were mostly 1.6 to 3 times too large."}, "notes": ["The gradients are for atoms at rest. Vzz is the tensor's principal value of largest size. A coupling is the size of eQVzz/h, for the isotope's tabulated quadrupole moment Q (Stone, IAEA, INDC(NDS)-0833, 2021). A site's number counts its element's sites in the structure's order. The gradients are calculated with harder PAW data than usual, which can change the gradients at elements other than Re by about a tenth.", "Spin–orbit coupling is left out, which can move the gradients at and beside Re. In our tests it moved some heavy elements' by next to nothing, and Bi's in Bi₂Se₃ by over half.", "The gradients are those of the magnetic state, whose order, uneven filling of the orbitals or slight distortion can give a site a gradient or an asymmetry that the structure's symmetry forbids. Where it makes a site's atoms differ, the largest is given. An NQR line leaves out the hyperfine field of that order, which would split it.", "The remaining notes are on the crystal's structure and ground state.", "Without a U, r²SCAN can turn an insulating oxide or halide with moments into a metal.", "r²SCAN can give a metal moments that are too large, or that the real one lacks, and can choose the wrong order."], "caution": "Some of these results are doubtful; see the notes after them.", "structure": {"cell": {"a": 5.833, "c": 28.207}, "sites": [["Ba", "6c", 0, 0, 0.134], ["Ba", "6c", 0, 0, 0.2885], ["Y", "3a", 0, 0, 0], ["Re", "6c", 0, 0, 0.4219], ["O", "18h", 0.1536, 0.8464, 0.6212], ["O", "18h", 0.1562, 0.8438, 0.455]], "relaxed_in": "r²SCAN", "starting_structure": "a guess, made by putting other elements into another crystal's structure, and relaxing or resizing it with learned potentials"}, "values": {"sites": {"Ba1": {"Vzz_1e21_V_per_m2": -0.12, "asymmetry": 0.0, "isotope": "137Ba", "quadrupole_coupling_size_MHz": 0.695, "highest_NQR_line_MHz": 0.347}, "Ba2": {"Vzz_1e21_V_per_m2": -2.06, "asymmetry": 0.0, "isotope": "137Ba", "quadrupole_coupling_size_MHz": 11.7, "highest_NQR_line_MHz": 5.87}, "Y": {"Vzz_1e21_V_per_m2": -0.21, "asymmetry": 0.0}, "Re": {"Vzz_1e21_V_per_m2": 3.62, "asymmetry": 0.0, "Vzz_axis": "along c", "isotope": "187Re", "quadrupole_coupling_size_MHz": 170, "highest_NQR_line_MHz": 51.0}, "O1": {"Vzz_1e21_V_per_m2": 2.5, "asymmetry": 0.07, "isotope": "17O", "quadrupole_coupling_size_MHz": 1.55, "highest_NQR_line_MHz": 0.463}, "O2": {"Vzz_1e21_V_per_m2": -1.63, "asymmetry": 0.78, "isotope": "17O", "quadrupole_coupling_size_MHz": 1.01, "highest_NQR_line_MHz": 0.278}}}, "ground_state": {"method": "r²SCAN", "program": "dft", "energy_above_hull_meV_per_atom": 0, "magnetic_order": "ferromagnetic"}, "notes_on_the_results": {"notes": ["By Löwdin's projections, Re's d orbitals hold 4.57 electrons, and dxy + dx²−y² − (dxz + dyz)/2 − dz² is −0.03, with z along the axis of Vzz. These counts move charge from anions to cations, so they compare only between sites with like neighbours, and to about 0.03 electron. A positive imbalance makes Vzz more positive, but uneven p orbitals, which aren't counted, often outweigh it.", "At Ba1, Ba2, Y, O1 and O2, a coarser mesh of k-points may change the gradient by up to a quarter, or by 0.04 × 10²¹ V/m² where it is small.", "The remaining notes are on the crystal's structure and ground state.", "The Re ions lie on a symmetry axis and, by a rough count from the net moment, may have their d level partly filled. Uniform strains that split it led to no clearly lower state, but no run started from a Jahn–Teller distortion that alternates from ion to ion. So r²SCAN could have missed a gap that needs such a distortion, or an order of the orbitals or charges.", "The ground state's Fermi level lies about 0.2 eV above a gap of about 2.4 eV, with 1 electron between them for every 19 atoms.", "Spin–orbit coupling takes the ground state's density of states at the Fermi level from 0.28 to 0.33 per eV per atom."]}, "run_times": {"this_property": ["r²SCAN single point with electric field gradients, 2 runs (19 atoms, spin-polarised, 800 eV cutoff): 1.7 min (392 k-points) and 3.6 min (864 k-points) on 16 vCPUs (Intel Xeon).", "r²SCAN single point (19 atoms, 392 k-points, spin-polarised): 37 s on 16 vCPUs (Intel Xeon).", "Together these used 94 vCPU-minutes."]}}